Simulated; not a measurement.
{"formula": "C6H13N3O9S2", "space_group": "P-1", "property": "electric field gradients and quadrupole couplings", "method": {"name": "r²SCAN+rVV10", "program": "dft", "known_error": "In our tests on 74 crystals, 83 quadrupole couplings of various elements lay typically 10% from the measured ones, and within 25% four times in five, though small ones can be far off."}, "notes": ["The gradients are for atoms at rest. Vzz is the tensor's principal value of largest size. A coupling is the size of eQVzz/h, for the isotope's tabulated quadrupole moment Q (Stone, IAEA, INDC(NDS)-0833, 2021). A site's number counts its element's sites in the structure's order.", "Our tests had no ²H, and no ¹⁴N in a molecule. Where water or a CH₃, NH₃ or NH₄ group turns, a measured coupling is an average, and can be far smaller.", "The remaining notes are on the crystal's structure and ground state.", "In a crystal of molecules, the gap in r²SCAN+rVV10 was typically 35 to 45% narrower than by G₀W₀ in our tests."], "caution": "Some of these results are doubtful; see the notes after them.", "values": {"sites": {"C1": {"Vzz_1e21_V_per_m2": 3.57, "asymmetry": 0.67}, "C2": {"Vzz_1e21_V_per_m2": -3.86, "asymmetry": 0.89}, "C3": {"Vzz_1e21_V_per_m2": 2.42, "asymmetry": 0.37}, "C4": {"Vzz_1e21_V_per_m2": 5.04, "asymmetry": 0.22}, "C5": {"Vzz_1e21_V_per_m2": -3.91, "asymmetry": 0.78}, "C6": {"Vzz_1e21_V_per_m2": 3.43, "asymmetry": 0.22}, "H1": {"Vzz_1e21_V_per_m2": 2.72, "asymmetry": 0.04, "isotope": "2H", "quadrupole_coupling_size_MHz": 0.188, "highest_NQR_line_MHz": 0.143}, "H2": {"Vzz_1e21_V_per_m2": 2.53, "asymmetry": 0.02, "isotope": "2H", "quadrupole_coupling_size_MHz": 0.175, "highest_NQR_line_MHz": 0.132}, "H3": {"Vzz_1e21_V_per_m2": 2.37, "asymmetry": 0.03, "isotope": "2H", "quadrupole_coupling_size_MHz": 0.164, "highest_NQR_line_MHz": 0.124}, "H4": {"Vzz_1e21_V_per_m2": 2.0, "asymmetry": 0.2, "isotope": "2H", "quadrupole_coupling_size_MHz": 0.138, "highest_NQR_line_MHz": 0.111}, "H5": {"Vzz_1e21_V_per_m2": 2.59, "asymmetry": 0.07, "isotope": "2H", "quadrupole_coupling_size_MHz": 0.179, "highest_NQR_line_MHz": 0.137}, "H6": {"Vzz_1e21_V_per_m2": 2.74, "asymmetry": 0.07, "isotope": "2H", "quadrupole_coupling_size_MHz": 0.19, "highest_NQR_line_MHz": 0.145}, "H7": {"Vzz_1e21_V_per_m2": 2.58, "asymmetry": 0.01, "isotope": "2H", "quadrupole_coupling_size_MHz": 0.178, "highest_NQR_line_MHz": 0.134}, "H8": {"Vzz_1e21_V_per_m2": 2.64, "asymmetry": 0.01, "isotope": "2H", "quadrupole_coupling_size_MHz": 0.183, "highest_NQR_line_MHz": 0.138}, "H9": {"Vzz_1e21_V_per_m2": 2.61, "asymmetry": 0.05, "isotope": "2H", "quadrupole_coupling_size_MHz": 0.181, "highest_NQR_line_MHz": 0.138}, "H10": {"Vzz_1e21_V_per_m2": 2.82, "asymmetry": 0.05, "isotope": "2H", "quadrupole_coupling_size_MHz": 0.195, "highest_NQR_line_MHz": 0.149}, "H11": {"Vzz_1e21_V_per_m2": 2.73, "asymmetry": 0.01, "isotope": "2H", "quadrupole_coupling_size_MHz": 0.189, "highest_NQR_line_MHz": 0.142}, "H12": {"Vzz_1e21_V_per_m2": 2.96, "asymmetry": 0.01, "isotope": "2H", "quadrupole_coupling_size_MHz": 0.205, "highest_NQR_line_MHz": 0.154}, "H13": {"Vzz_1e21_V_per_m2": 2.99, "asymmetry": 0.02, "isotope": "2H", "quadrupole_coupling_size_MHz": 0.207, "highest_NQR_line_MHz": 0.156}, "O1": {"Vzz_1e21_V_per_m2": 13.5, "asymmetry": 0.05, "isotope": "17O", "quadrupole_coupling_size_MHz": 8.38, "highest_NQR_line_MHz": 2.51}, "O2": {"Vzz_1e21_V_per_m2": 13.4, "asymmetry": 0.13, "isotope": "17O", "quadrupole_coupling_size_MHz": 8.32, "highest_NQR_line_MHz": 2.49}, "O3": {"Vzz_1e21_V_per_m2": 12.0, "asymmetry": 0.25, "isotope": "17O", "quadrupole_coupling_size_MHz": 7.41, "highest_NQR_line_MHz": 2.2}, "O4": {"Vzz_1e21_V_per_m2": 13.5, "asymmetry": 0.16, "isotope": "17O", "quadrupole_coupling_size_MHz": 8.34, "highest_NQR_line_MHz": 2.49}, "O5": {"Vzz_1e21_V_per_m2": 13.2, "asymmetry": 0.08, "isotope": "17O", "quadrupole_coupling_size_MHz": 8.18, "highest_NQR_line_MHz": 2.45}, "O6": {"Vzz_1e21_V_per_m2": -14.5, "asymmetry": 0.15, "isotope": "17O", "quadrupole_coupling_size_MHz": 8.97, "highest_NQR_line_MHz": 2.68}, "O7": {"Vzz_1e21_V_per_m2": 12.2, "asymmetry": 0.29, "isotope": "17O", "quadrupole_coupling_size_MHz": 7.52, "highest_NQR_line_MHz": 2.22}, "O8": {"Vzz_1e21_V_per_m2": 12.1, "asymmetry": 0.31, "isotope": "17O", "quadrupole_coupling_size_MHz": 7.5, "highest_NQR_line_MHz": 2.21}, "O9": {"Vzz_1e21_V_per_m2": 12.4, "asymmetry": 0.24, "isotope": "17O", "quadrupole_coupling_size_MHz": 7.65, "highest_NQR_line_MHz": 2.27}, "N1": {"Vzz_1e21_V_per_m2": 1.7, "asymmetry": 0.26, "Vzz_axis": "towards a neighbouring S", "isotope": "14N", "quadrupole_coupling_size_MHz": 0.838, "highest_NQR_line_MHz": 0.683}, "N2": {"Vzz_1e21_V_per_m2": 1.87, "asymmetry": 0.47, "Vzz_axis": "at 90° to the line to its nearest atom, an H", "isotope": "14N", "quadrupole_coupling_size_MHz": 0.925, "highest_NQR_line_MHz": 0.802}, "N3": {"Vzz_1e21_V_per_m2": -0.49, "asymmetry": 0.53, "Vzz_axis": "towards a neighbouring H", "isotope": "14N", "quadrupole_coupling_size_MHz": 0.243, "highest_NQR_line_MHz": 0.214}, "S1": {"Vzz_1e21_V_per_m2": -0.85, "asymmetry": 0.52, "isotope": "33S", "quadrupole_coupling_size_MHz": 1.43, "highest_NQR_line_MHz": 0.746}, "S2": {"Vzz_1e21_V_per_m2": 7.98, "asymmetry": 0.05, "isotope": "33S", "quadrupole_coupling_size_MHz": 13.4, "highest_NQR_line_MHz": 6.7}}}, "structure": {"cell": {"a": 6.844, "b": 7.374, "c": 12.459, "alpha": 89.05, "beta": 81.9, "gamma": 85.56}, "sites": [["C", "2i", 0.2026, 0.0477, 0.4095], ["C", "2i", 0.2084, 0.386, 0.4036], ["C", "2i", 0.2238, 0.2242, 0.4607], ["C", "2i", 0.2666, 0.2255, 0.5667], ["C", "2i", 0.2735, 0.5479, 0.5551], ["C", "2i", 0.2925, 0.3894, 0.6142], ["H", "2i", 0.077, 0.7242, 0.8358], ["H", "2i", 0.0915, 0.9519, 0.8638], ["H", "2i", 0.1568, 0.7787, 0.9513], ["H", "2i", 0.1639, 0.9301, 0.2817], ["H", "2i", 0.177, 0.3975, 0.3208], ["H", "2i", 0.222, 0.6617, 0.4105], ["H", "2i", 0.2656, 0.2672, 0.9156], ["H", "2i", 0.2813, 0.0984, 0.6108], ["H", "2i", 0.2911, 0.6817, 0.5853], ["H", "2i", 0.3267, 0.3959, 0.6961], ["H", "2i", 0.3052, 0.4264, 1.0056], ["H", "2i", 0.3858, 0.2068, 1.022], ["H", "2i", 0.4978, 0.3285, 0.9242], ["O", "2i", 0.013, 0.49, 0.1906], ["O", "2i", 0.0754, 0.1927, 0.8503], ["O", "2i", 0.1537, 0.0599, 0.3115], ["O", "2i", 0.1943, 0.7283, 0.2519], ["O", "2i", 0.2285, 0.6562, 0.0604], ["O", "2i", 0.231, 0.9048, 0.458], ["O", "2i", 0.3869, 0.8709, 0.699], ["O", "2i", 0.4699, 0.622, 0.8207], ["O", "2i", 0.4853, 0.9372, 0.875], ["N", "2i", 0.1515, 0.8192, 0.8709], ["N", "2i", 0.2327, 0.5408, 0.4528], ["N", "2i", 0.3614, 0.3073, 0.9664], ["S", "2i", 0.0888, 0.6684, 0.1639], ["S", "2i", 0.4047, 0.8111, 0.8082]], "relaxed_in": "r²SCAN+rVV10", "starting_structure": "a measured one from the Crystallography Open Database"}, "ground_state": {"method": "r²SCAN+rVV10", "program": "dft", "energy_above_hull_meV_per_atom": 120, "magnetic_order": "none"}, "notes_on_the_results": {"notes": ["By Löwdin's projections, N1's p orbital along the axis of Vzz holds 1.39 electrons, and the two across it 1.42 each on average; N2's p orbital along the axis of Vzz holds 1.19 electrons, and the two across it 1.36 each on average; N3's p orbital along the axis of Vzz holds 1.42 electrons, and the two across it 1.41 each on average. These counts move charge from anions to cations, so they compare only between sites with like neighbours, and to about 0.03 electron. In our tests an imbalance of under 0.2 electron followed the gradient poorly.", "Where the asymmetry is near 1, Vzz's sign and axis say little.", "The remaining notes are on the crystal's structure and ground state.", "Its volume ends 5% smaller than in the measured structure from which it began. The calculation leaves out thermal and zero-point expansion."]}, "run_times": {"this_property": ["r²SCAN+rVV10 single point with electric field gradients (66 atoms, 72 k-points): 22 s on 16 vCPUs (AMD EPYC).", "r²SCAN+rVV10 single point (66 atoms, 72 k-points): 99 s on 16 vCPUs (Intel Xeon).", "Together these used 32 vCPU-minutes."]}}